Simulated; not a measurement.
{"formula": "Pd3Zn4", "space_group": "Immm", "property": "relaxed structure and formation energy", "method": {"name": "r²SCAN", "program": "dft", "known_error": "On alloys and other crystals with few anions or none in our tests, it missed measured formation enthalpies by 0.05 eV per atom and volumes by 1.5% on average. Its competing phases and elements may have used any of our builds. Put on one zero, their energies agreed within 0.13 meV per atom in nine of ten, but about one magnetic run in fifty ended in another state."}, "notes": ["A learned potential took the relaxation's first steps, and DFT finished it. No distortion of lower symmetry was looked for, except any that an order of spins or orbitals brings, so the crystal may be unstable against one.", "The hull is built from a list of measured and predicted phases of these elements, in the same method. Most of those were relaxed by a learned potential and then loosely by DFT, which in a few left the potential's cell as it was.", "In our tests the cohesive energies of 22 transition metals missed by 0.4 eV per atom on average, and a compound carries its elements' errors in proportion.", "The states at the Fermi level are averaged over about 0.1 eV.", "A label such as Pd1 counts that element's sites, in the structure's order.", "The formation energy is relative to fcc Pd (ferromagnetic in r²SCAN, unlike the real metal; the moments lower that metal by about 10 meV per Pd atom) and hcp Zn.", "Our list of phases has no other structure of this formula, so none was compared."], "structure": {"cell": {"a": 2.901, "b": 3.314, "c": 20.261}, "sites": [["Pd", "2a", 0, 0, 0], ["Pd", "4i", 0, 0, 0.1444], ["Zn", "4i", 0, 0, 0.2851], ["Zn", "4i", 0, 0, 0.4281]], "relaxed_in": "r²SCAN", "before_relaxation": {"source": "a calculated one from the Alexandria database", "space_group": "Immm", "cell": {"a": 2.878, "b": 3.478, "c": 20.234}, "sites": [["Pd", "2a", 0, 0, 0], ["Pd", "4i", 0, 0, 0.145], ["Zn", "4i", 0, 0, 0.2855], ["Zn", "4i", 0, 0, 0.428]]}}, "values": {"formation_energy_eV_per_atom": -0.518, "energy_above_hull_meV_per_atom": 15, "cohesive_energy_eV_per_atom": 3.12, "band_gap_eV": 0.0, "states_at_fermi_level_per_eV_per_atom": 0.23, "unenhanced_sommerfeld_coefficient_mJ_per_K2_per_mol_of_atoms": 0.55, "density_g_per_cm3": 9.9, "volume_Å3_per_atom": 13.92, "magnetic_order": "none", "dimensions_of_bonding": 3, "is_polar": false, "nearest_neighbours_Å": {"Pd–Zn": 2.62, "Zn–Zn": 2.62}, "neighbours": {"Pd1": "8 Zn at 2.64 Å and 4 Pd (2 at 2.90 and 2 at 2.93 Å)", "Pd2": "9 Zn (4 at 2.62, 4 at 2.65 and 1 at 2.85 Å) and 3 Pd (2 at 2.90 and 1 at 2.93 Å)", "Zn1": "7 Zn (4 at 2.62 and 3 at 2.90 Å) and 5 Pd (4 at 2.62 and 1 at 2.85 Å)", "Zn2": "8 Pd (4 at 2.64 and 4 at 2.65 Å) and 4 Zn (3 at 2.90 and 1 at 2.91 Å)"}, "lowest_mixture_of_other_formulas": [{"formula": "PdZn", "space_group": "P4/mmm", "share_of_atoms": 0.714, "formation_energy_eV_per_atom": -0.596, "structure_is_from": "the Materials Project"}, {"formula": "PdZn3", "space_group": "I4/mmm", "share_of_atoms": 0.286, "formation_energy_eV_per_atom": -0.376, "structure_is_from": "the Materials Project"}], "energy_above_that_mixture_meV_per_atom": 15}, "notes_on_the_results": {"notes": ["The relaxed crystal is itself among the listed phases, one from Alexandria.", "No lower state came from starting with parallel spins."]}, "run_times": {"relaxation_and_ground_state": ["The learned potential PET-MAD, first guess at the structure, which DFT may not use (7 atoms): 10 s on 4 vCPUs (Intel Xeon).", "r²SCAN single point, 5 runs (7 atoms): from 7 s (432 k-points, light settings) to 40 s (960 k-points) on 4 vCPUs, summing to 81 s.", "r²SCAN relaxation, 2 runs (7 atoms): 13 s (392 k-points, 5 steps) and 35 s (960 k-points, 6 steps) on 4 vCPUs.", "r²SCAN single point with band energies (7 atoms, 480 k-points, bands at 398 k-points): 18 s on 4 vCPUs (AMD EPYC 9R45).", "Together these used 10 vCPU-minutes."]}}